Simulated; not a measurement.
{"material": "amorphous Al₇₉La₁₄B₇ oxynitride with 10% N", "family": "silicate glasses and oxynitrides", "design": {"base": "Al", "second": "La", "second_percent": 14, "third": "B", "third_percent": 7, "fourth": null, "fourth_percent": 0, "nitrogen": 10}, "nominal_atomic_percent": {"Al": 32.53, "B": 2.88, "La": 5.76, "N": 5.88, "O": 52.94}, "method": "One cell of this glass, which learned potentials quenched from the melt and DFT then relaxed. One cell's values scatter about the glass's. Springs kept the hot anions from pairing. So fast a quench leaves more disorder than a real glass has, and the composition may really crystallise or unmix. VASP then calculated the cells in r²SCAN+rVV10 at one k-point, without spin. A learned potential proposes how the ions follow a strain or a field, and directions in which it slides are pinned. That can leave one cell's modulus a fifth too high. The moduli are Voigt's averages, an upper bound. Neighbours are counted within 1.32 times the cation's usual distance to its three nearest anions, and their means are over the cations. The mean bond length averages each kind of bond's median. The formation energy is from the elements' crystals and molecules, with no correction. The electrons' responses are plain r²SCAN's. The spectrum is of independent electrons on a finer mesh, with the empty bands raised by HSE06's shift. Tauc's line is fitted where α is 30,000 to 200,000 per cm, and no gap is given where it ends well below the cells' lowest transitions. The index is at 633 nm, from ε∞ in a finite field, with that spectrum's dispersion.", "check_against_measurements": {"summary": "Against measurements on dense films and bulk glasses of oxides and oxynitrides, this method's mean error, and its root-mean-square error in a change, were: density 1% low and 5% (45 cases); Young's modulus 18% low and 21% (29 cases); index 1% high and 3% (34 cases); dielectric constant κ 3% low and 37% (76 cases); Tauc gap 13% low and 23% (31 cases, and 1 with no value). Over amorphous materials of all sorts, they were 1% high and 2% for 50 bond lengths, and 1% high and 13% for 53 coordination numbers. No formation energy or thermal conductivity was compared.", "properties": {"density": {"bar": "met", "least_change_taken_as_resolved": "12%"}, "Young's modulus": {"bar": "missed, with an error in a change of 21% (23% among films), against a bar of 11% and 64% for predicting no change", "least_change_taken_as_resolved": "26%"}, "refractive index": {"bar": "missed, with an error in a change of 4.1% among films, against a bar of 3.5% and 19% for predicting no change", "least_change_taken_as_resolved": "7%"}, "dielectric constant κ": {"bar": "missed, with an error in a change of 37% (45% among films), against a bar of 15% and 90% for predicting no change", "least_change_taken_as_resolved": "45%"}, "Tauc gap": {"bar": "missed, with an error in a change of 23%, against a bar of 9% and 39% for predicting no change", "least_change_taken_as_resolved": "26%"}, "mean bond length": {"bar": "missed, with an error in a change of 2.7% among films, against a bar of 2% and 22% for predicting no change", "least_change_taken_as_resolved": "4%"}, "mean coordination number": {"bar": "missed, with an error in a change of 13% (15% among films), against a bar of 10% and 69% for predicting no change", "least_change_taken_as_resolved": "17%"}}}, "caution": "Some of these results are doubtful; see the notes after them.", "atoms_in_the_cell": {"Al": 33, "B": 3, "La": 6, "N": 6, "O": 54}, "density_g_per_cm3": 3.681, "youngs_modulus_gpa": 112.063, "mean_coordination": 4.714, "mean_bond_length_angstrom": 1.947, "formation_energy_ev_per_atom": -3.071, "static_dielectric_constant": 11.594, "refractive_index": 1.77, "tauc_gap_ev": 5.229, "bulk_modulus_gpa": 101.999, "shear_modulus_gpa": 42.548, "electronic_dielectric_constant": 3.075, "hse06_gap_between_levels_at_gamma_ev": 4.337, "failures": [], "structure_from_the_learned_potential": {"cubic_cell_side_angstrom": 10.699, "positions_angstrom": {"Al": [[2.958, 0.041, 7.013], [3.29, 2.427, 0.284], [10.122, 4.764, 4.382], [4.428, 8.309, 5.282], [8.455, 8.16, 7.231], [7.653, 8.478, 2.537], [1.376, 8.299, 6.037], [7.534, 10.062, 8.971], [5.227, 3.916, 8.92], [2.535, 6.835, 3.338], [7.21, 3.704, 4.451], [5.791, 5.5, 6.608], [1.507, 4.848, 2.028], [3.529, 1.404, 2.949], [1.349, 7.623, 0.461], [10.047, 0.941, 10.423], [1.633, 10.55, 1.867], [1.93, 10.464, 9.867], [9.867, 10.513, 2.898], [8.037, 1.904, 8.15], [10.669, 7.656, 3.127], [10.462, 10.622, 7.402], [6.054, 9.184, 0.204], [8.788, 5.0, 6.952], [2.269, 5.123, 9.84], [7.908, 6.721, 4.664], [0.214, 6.688, 8.477], [5.383, 1.122, 8.596], [4.851, 2.363, 5.848], [4.795, 9.368, 3.009], [7.744, 4.458, 9.92], [6.726, 7.013, 9.339], [9.038, 7.585, 0.127]], "B": [[8.981, 2.109, 3.544], [3.433, 4.193, 7.297], [9.963, 3.569, 0.515]], "La": [[3.787, 7.753, 8.466], [6.663, 1.857, 0.971], [1.244, 2.349, 4.812], [5.363, 5.573, 1.933], [0.441, 2.991, 8.044], [7.45, 0.008, 5.227]], "N": [[1.213, 6.789, 2.032], [7.387, 5.229, 5.701], [4.756, 3.959, 6.802], [5.869, 10.628, 9.876], [6.206, 9.419, 1.945], [8.942, 3.447, 3.942]], "O": [[1.52, 7.396, 7.563], [4.191, 2.439, 9.466], [9.058, 9.591, 8.023], [1.405, 7.35, 4.587], [2.297, 3.726, 6.806], [9.322, 6.629, 7.624], [10.577, 2.628, 10.376], [6.183, 5.588, 8.378], [8.43, 0.964, 9.729], [0.733, 5.107, 9.022], [3.523, 4.883, 8.593], [6.045, 4.275, 10.557], [6.523, 2.278, 5.311], [9.944, 1.181, 4.042], [0.08, 9.389, 6.197], [0.378, 0.22, 9.15], [10.38, 0.281, 1.275], [2.259, 1.029, 0.287], [0.97, 4.365, 3.681], [7.002, 0.479, 7.574], [5.407, 7.578, 10.36], [3.444, 10.366, 2.567], [3.217, 5.313, 2.768], [6.909, 8.258, 8.137], [8.063, 6.204, 10.21], [9.495, 1.478, 7.17], [4.389, 2.198, 1.65], [6.206, 3.997, 3.067], [3.052, 9.132, 6.122], [10.256, 4.437, 6.171], [6.48, 2.615, 8.658], [2.576, 6.785, 10.223], [8.559, 3.543, 0.47], [0.585, 9.43, 3.004], [3.707, 1.965, 4.583], [4.004, 7.818, 3.594], [1.765, 1.455, 2.799], [9.607, 6.462, 4.131], [8.018, 1.426, 2.806], [9.215, 7.82, 1.826], [4.412, 1.051, 7.042], [7.863, 8.169, 5.634], [4.803, 6.956, 6.306], [8.609, 3.881, 8.364], [5.382, 9.655, 4.696], [1.814, 9.297, 0.477], [6.953, 7.002, 3.233], [10.611, 7.543, 10.04], [8.591, 9.543, 3.548], [10.639, 4.444, 1.235], [2.507, 4.043, 0.492], [1.439, 0.893, 6.84], [7.838, 8.819, 10.411], [2.999, 9.98, 8.612]]}}, "structure_relaxed_by_dft": {"cubic_cell_side_angstrom": 10.685, "positions_angstrom": {"Al": [[2.951, 0.05, 6.993], [3.277, 2.43, 0.28], [10.124, 4.766, 4.381], [4.429, 8.304, 5.28], [8.423, 8.141, 7.229], [7.646, 8.465, 2.533], [1.376, 8.291, 6.027], [7.504, 10.054, 8.967], [5.207, 3.918, 8.909], [2.535, 6.823, 3.334], [7.222, 3.684, 4.424], [5.787, 5.492, 6.604], [1.51, 4.841, 2.025], [3.513, 1.4, 2.946], [1.35, 7.617, 0.458], [10.025, 0.937, 10.41], [1.628, 10.536, 1.859], [1.924, 10.453, 9.852], [9.853, 10.494, 2.893], [8.021, 1.91, 8.148], [10.661, 7.645, 3.121], [10.445, 10.61, 7.395], [6.028, 9.176, 0.217], [8.774, 4.99, 6.941], [2.274, 5.126, 9.82], [7.903, 6.709, 4.652], [0.211, 6.681, 8.462], [5.366, 1.131, 8.597], [4.854, 2.35, 5.834], [4.793, 9.361, 3.016], [7.712, 4.455, 9.887], [6.723, 7.011, 9.343], [9.03, 7.57, 0.126]], "B": [[8.995, 2.102, 3.541], [3.431, 4.184, 7.273], [9.945, 3.568, 0.515]], "La": [[3.798, 7.765, 8.458], [6.654, 1.9, 1.007], [1.234, 2.349, 4.804], [5.362, 5.563, 1.936], [0.43, 2.993, 8.036], [7.488, 0.003, 5.26]], "N": [[1.217, 6.773, 2.025], [7.379, 5.208, 5.678], [4.753, 3.955, 6.781], [5.832, 10.593, 9.851], [6.205, 9.409, 1.954], [8.964, 3.434, 3.941]], "O": [[1.517, 7.39, 7.55], [4.176, 2.437, 9.446], [9.019, 9.587, 7.995], [1.408, 7.339, 4.582], [2.287, 3.706, 6.804], [9.298, 6.617, 7.62], [10.557, 2.623, 10.359], [6.201, 5.572, 8.374], [8.409, 0.962, 9.719], [0.728, 5.103, 9.017], [3.525, 4.878, 8.578], [6.015, 4.284, 10.553], [6.528, 2.269, 5.295], [9.937, 1.156, 4.057], [0.078, 9.384, 6.186], [0.365, 0.209, 9.138], [10.365, 0.277, 1.273], [2.246, 1.035, 0.282], [0.989, 4.368, 3.685], [6.973, 0.495, 7.576], [5.396, 7.553, 10.368], [3.438, 10.35, 2.563], [3.228, 5.31, 2.756], [6.868, 8.245, 8.119], [8.057, 6.192, 10.199], [9.467, 1.472, 7.155], [4.367, 2.195, 1.645], [6.248, 3.93, 3.004], [3.051, 9.132, 6.112], [10.248, 4.439, 6.168], [6.472, 2.63, 8.667], [2.578, 6.789, 10.197], [8.537, 3.547, 0.458], [0.586, 9.414, 2.997], [3.699, 1.956, 4.579], [4.0, 7.814, 3.597], [1.752, 1.448, 2.794], [9.6, 6.453, 4.12], [8.041, 1.418, 2.783], [9.207, 7.808, 1.822], [4.402, 1.06, 7.038], [7.845, 8.148, 5.627], [4.798, 6.948, 6.31], [8.6, 3.873, 8.349], [5.391, 9.652, 4.703], [1.81, 9.29, 0.477], [6.95, 6.978, 3.218], [10.598, 7.538, 10.02], [8.585, 9.518, 3.551], [10.627, 4.431, 1.245], [2.502, 4.043, 0.487], [1.427, 0.898, 6.839], [7.816, 8.794, 10.388], [2.985, 9.971, 8.59]]}}, "notes_on_the_results": {"known_limit": "Over the 6 cells of amorphous Al₇₉La₁₄B₇ oxynitride with 10% N, 2 of the 18 B atoms have only two neighbours. The learned potential's fast quench often leaves such atoms, so boron's coordination here, and the properties that depend on it, needn't be a real glass's."}, "run_times": ["melt and quench on the learned potential PET-MAD-S 1.6, 6 runs (102 atoms): 3,158 to 4,599 s each on 4 vCPUs (AMD EPYC, Intel Xeon).", "r²SCAN+rVV10 relaxation in VASP, 6 runs (102 atoms): 250 to 447 s each on 16 vCPUs (AMD EPYC, Intel Xeon).", "r²SCAN response to a field in VASP, 4 runs (102 atoms): 740 to 1,216 s each on 16 vCPUs (Intel Xeon).", "r²SCAN+rVV10 force constants in VASP, 4 runs (102 atoms): 528 to 970 s each on 16 vCPUs (AMD EPYC, Intel Xeon).", "r²SCAN+rVV10 elastic constants in VASP, 6 runs (102 atoms): 748 to 1,933 s each on 16 vCPUs (AMD EPYC, Intel Xeon).", "HSE06 levels in VASP, 4 runs (102 atoms): 116 to 225 s each on 16 vCPUs (AMD EPYC, Intel Xeon).", "r²SCAN optical spectrum in VASP, 4 runs (102 atoms): 489 to 826 s each on 16 vCPUs (AMD EPYC, Intel Xeon)."]}